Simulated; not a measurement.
{"formula": "SrAgRu2O8", "space_group": "C2/m", "property": "lattice thermal conductivity", "of": {"temperature_K": 300}, "method": {"name": "harmonic phonons by finite displacements in r²SCAN", "program": "Our DFT code for the forces and phonopy 4.13 for the interpolation, with our own scripts for the force constants and sums", "known_error": "In our tests of r²SCAN, 11 of 136 crystals with a measured structure had an imaginary mode, and in 7 crystals whose lowest mode was at 20i to 73i cm⁻¹, VASP's lay within 9 cm⁻¹ of it."}, "notes": ["The electrons are smeared by 0.15 eV, which weakens any anomaly that comes from the Fermi surface.", "The k-points can move a metal's low modes far: in our tests a denser mesh raised one by half in one metal, and made a large imaginary one real in another.", "The spectrum is that of this magnetic state, and weak moments that the real metal lacks could hide an instability.", "Wavevectors q are in the reciprocal axes of the conventional cell.", "The remaining notes are on the crystal's structure and ground state.", "Without a U, r²SCAN can turn an insulating oxide or halide with moments into a metal.", "r²SCAN can give a metal moments that are too large, or that the real one lacks, and can choose the wrong order."], "caution": "Some of these results are doubtful; see the notes after them.", "structure": {"cell": {"a": 8.537, "b": 6.08, "c": 7.619, "beta": 93.55}, "sites": [["Ag", "2a", 0, 0, 0], ["Sr", "2c", 0, 0, 0.5], ["Ru", "4i", 0.3823, 0, 0.2357], ["O", "4i", 0.2587, 0, 0.0457], ["O", "4i", 0.2841, 0, 0.4315], ["O", "8j", 0.0068, 0.2552, 0.7625]], "relaxed_in": "r²SCAN", "starting_structure": "a calculated one from the Alexandria database"}, "values": {"conductivity_W_per_m_K": null}, "ground_state": {"method": "r²SCAN", "program": "our DFT code", "energy_above_hull_meV_per_atom": 103, "magnetic_order": "ferromagnetic"}, "notes_on_the_results": {"notes": ["No conductivity was calculated, since the Boltzmann equation needs every phonon to be real.", "The imaginary modes weren't calculated again with more k-points, although too few can make one where the bands are steep.", "There are imaginary modes at 6 of the 6 wavevectors that were calculated. The lowest calculated mode is 71i cm⁻¹ at q = (0, 0, 1/2). It has 69% of its kinetic energy on O and 28% on Sr. O moves furthest. So in r²SCAN the crystal would distort at 0 K, but that functional can invent such a mode in a magnetic metal. In our test it gave a stable ferromagnet (hcp Co) a mode of about 250i cm⁻¹ in two codes, where PBEsol has a real one at 266 cm⁻¹.", "The remaining notes are on the crystal's structure and ground state.", "The ground state leaves out spin–orbit coupling, which is strong on Ru, and can change or remove the moments, and with them the order and any gap."]}, "run_times": {"this_property": ["Our DFT code, r²SCAN single point, 101 runs (spin-polarised): from 13 s (12 atoms, 384 k-points) to 2.6 min (24 atoms, 192 k-points) on 16 vCPUs, summing to 2.3 h.", "phonopy, phonon spectrum and thermal properties from given force constants (12 atoms): 2 s on 4 vCPUs (AMD EPYC).", "phonopy, phonon density of states from given force constants (12 atoms): 1 s on 4 vCPUs (AMD EPYC).", "Together these used 37 vCPU-hours."]}}